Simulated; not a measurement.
{"film": "amorphous InGaZnO₄", "defect": "two H in an oxygen vacancy", "method": "Plane-wave PAW DFT in VASP 6.6.1, with the potentials In_d, Ga_d_GW, Zn, O and H, at 450 eV, in a periodic amorphous cell of about 72 metal atoms, made self-consistent at the one k-point (¼, ¼, ¼). Each run begins with a rough one in PBEsol, which in a charged cell gives a BRMIX warning, as it starts from neutral atoms. Every run is a single point at a structure that r²SCAN relaxed in our DFT code, in a cell that a learned potential had quenched. A defect's structure is a minimum from a search about one site. It needn't be the lowest there, nor its charge the stable one. The cell has one defect for about 100 O, and a uniform background cancels any charge. Its O are matched to the perfect film's by the least movement, which also names any vacant site, and a distance from the defect is from the nearest of that site and its H. r²SCAN and LAK are meta-GGAs, and HSE06 is a screened hybrid. A shift is a core electron's binding energy, as XPS sees it, less its element's mean in the perfect cell. An initial-state shift has no hole, and is that of the depth of r²SCAN's 1s level, for the metals too. A shift with the hole comes from the cost in total energy of taking an electron from one atom's O 1s, In 3d, Ga 2p or Zn 2p shell and out of the cell, while the valence electrons relax, without spin, and the atoms and the other core electrons are held. That cost less the 1s level's depth is set against its mean over eight O, or two atoms of that metal, drawn at random from the perfect cell, and the difference is added to the initial-state shift. A defect's cell is aligned with the perfect one on the levels of the half of the atoms that lie furthest from the defect. The atoms described are any hydroxyl's O, the nearest metal to any H on metal and, where electrons are trapped, the nearby metal or pair of metals whose spheres gain most s electrons in r²SCAN. Beside an H, those must also match the metals that hold the electrons in our DFT code. If that leaves no O or no metal, the most changed one is added, which is that within 4 Å whose 1s level the defect moves most, up or down. In, Ga and Zn count as bonded to O within 2.65, 2.35 and 2.5 Å, and to H within 2.45, 2.2 and 2.25, and H to O within 1.3.", "film's_making": "The film is modelled by 8 cubic, periodic and stoichiometric cells of 168 atoms, with no surface and no hydrogen of their own. A learned potential cooled each from a melt, at 10 K/ps from 1,900 to 700 K, at no pressure. r²SCAN relaxed the cells to zero pressure, though a cube keeps a shear stress of about 1 GPa, and aged them: it put a vacancy (neutral, and +2) or a proton at each O, or a hydride beside each metal atom, relaxed, undid that and relaxed again, and kept any form that was over 0.04 eV lower with no O–O or metal–metal bond. A wider search can still find lower ones. A sputtered or ALD film isn't made so, and its structure may differ.", "known_errors": "An initial-state shift can have the wrong sign beside a defect: in our first 450 or so defects, r²SCAN's hole added 0.4 to 1.0 eV at a hydroxyl, and took 0.3 to 1.0 eV from a metal with trapped electrons, 0.2 ± 0.1 from a hydride's metal and 0.1 ± 0.2 from an O beside a vacancy. Beside a charged defect that was alone, with no free carriers, the shifts would be roughly 0.2 eV higher for each positive charge and lower for each negative one, which can be 100% of them, and that isn't added. The few drawn atoms leave the zero of the shifts with a hole unsure by about 0.04 eV, or 8% of a shift of 0.5 eV. In five defects' cells, a cutoff of 600 eV or four k-points moved r²SCAN's shifts by at most 0.01 eV, or 2% of their mean size. Between gases, such shifts were within about 5% of those of PySCF with all electrons, though each metal had only two or three gases. No larger cell was tried, and no second code has repeated a film.", "lab_check": "Against hydroxyls' measured O 1s shifts in eight crystalline hydroxides and oxyhydroxides, r²SCAN's were 14% (0.16 eV) off on average, mostly too small, which passes our bar of 25%. LAK's and HSE06's were 12% off. In amorphous InGaZnO₄, ZnGa₂O₄ and ZnAl₂O₄, seven separations of O 1s from a metal's line, less the same in that metal's own oxide, were 92% (0.23 eV) off in r²SCAN, which misses that bar, though the sources themselves scatter by 0.1 to 0.3 eV. The shifts of metal–metal bonds in GaSe and InSe had the right sign and were 33% too small, but are too few for a test. No shift at a vacancy or a hydride was checked.", "series": "XPS shifts: pairs of H in oxygen vacancies in amorphous InGaZnO₄", "cell": {"name": "cell 5, site 102", "atoms_with_no_defect": "In24 Ga24 Zn24 O96", "side_Å": 12.84, "film's_density_g/cm³": 5.84}, "charge": "0", "hydrogen_is": "two H on metals", "metals_about_the_vacant_site_in_the_perfect_film": "In2GaZn", "atoms_within_4_Å_of_the_defect_or_described_below,_by_their_numbers_in_this_cell,_xyz_in_Å": "the vacant site: -0.79 -0.74 -0.01; H 167: 0.00 0.00 0.00; H 168: -1.55 -1.56 -0.73; Zn 52: 1.04 -0.68 -1.18; In 2: -1.28 1.28 0.11; Zn 68: -1.48 -2.80 -2.06; In 15: -3.32 -1.14 -0.51; Ga 44: -1.24 -1.44 2.15; O 100: -2.82 -2.08 1.35; O 81: -3.14 -1.84 -2.69; O 98: 0.33 -1.92 -2.42; Ga 29: 1.93 0.05 1.67; O 91: 2.36 -1.05 0.23; O 93: -1.67 0.39 2.17; O 161: 1.74 1.73 1.07; O 136: 0.68 -1.16 2.37; O 119: -1.09 1.61 -2.01; O 101: -1.32 -4.41 -0.96; O 72: 1.87 0.95 -2.06; O 128: -3.24 0.90 -0.23; O 95: -0.46 -3.36 1.73; O 108: -0.58 3.17 0.60; Ga 38: -1.50 -4.60 0.80; Ga 31: 0.31 1.40 -3.11; Zn 67: 2.86 1.87 -0.60; In 10: 1.64 -2.89 1.34; Ga 28: 0.70 2.98 1.89; O 73: -5.26 -1.71 -0.78; Zn 61: -2.71 -1.14 -4.38; Zn 57: -4.94 -2.70 -2.38; O 141: 1.97 -3.57 -0.53", "atoms": [{"line": "O 1s of atom 81", "is": "the most changed O within 4 Å", "neighbours_(and_how_many_O_each_metal_has)": "Zn at 1.88 Å (4 O), Zn at 2.02 Å (4 O), Zn at 2.02 Å (4 O), In at 2.30 Å (4 O)", "from_the_defect_Å": 2.54, "in_the_perfect_film": "Zn at 1.94 Å (4 O), Zn at 1.94 Å (4 O), In at 2.17 Å (5 O), Zn at 2.20 Å (4 O)", "moved_from_there_Å": 0.31, "initial-state_shift_in_r²SCAN_eV": -0.52, "of_which_the_change_from_the_perfect_film_eV": -0.62, "shift_with_the_hole_eV": {"r²SCAN": -0.74, "LAK": -0.79, "HSE06": -0.81}}, {"line": "Zn 2p of atom 52", "is": "the nearest metal to an H on metal", "neighbours": "O at 1.90, 1.97 and 2.03 Å; H at 1.71 Å; nearest metal Ga at 2.93 Å", "from_the_defect_Å": 1.71, "in_the_perfect_film": "O at 1.92, 1.97, 1.98 and 2.12 Å; nearest metal Ga at 2.98 Å", "moved_from_there_Å": 0.27, "initial-state_shift_in_r²SCAN_eV": 0.74, "of_which_the_change_from_the_perfect_film_eV": 0.65, "shift_with_the_hole_eV": {"r²SCAN": 0.24, "LAK": 0.2, "HSE06": 0.26}}, {"line": "Zn 2p of atom 68", "is": "the nearest metal to an H on metal", "neighbours": "O at 1.95, 2.02, 2.04 and 2.24 Å; H at 1.82 Å; nearest metal In at 2.93 Å", "from_the_defect_Å": 1.82, "in_the_perfect_film": "O at 1.91, 1.94, 1.98 and 2.11 Å; nearest metal Zn at 3.04 Å", "moved_from_there_Å": 0.2, "initial-state_shift_in_r²SCAN_eV": -0.09, "of_which_the_change_from_the_perfect_film_eV": -0.01, "shift_with_the_hole_eV": {"r²SCAN": -0.4, "LAK": -0.43, "HSE06": -0.42}}], "other_atoms_within_4_Å": {"columns": "the atom (and its neighbours), its distance from the defect in Å, its initial-state shift in r²SCAN, and the change in that from the perfect film, in eV", "rows": ["In 2 (4 O and 1 H, was 5 O) 1.82 -0.05 0.35", "In 15 (4 O and 1 H, was 5 O) 1.84 -0.54 -0.13", "Ga 44 (5 O, was 6 O) 2.32 -0.09 0.38", "O 100 (InGaZn) 2.50 -0.63 -0.02", "O 98 (GaZn2) 2.55 -0.19 0.09", "Ga 29 (4 O) 2.56 -0.05 0.01", "O 91 (InGaZn2) 2.59 0.06 0.05", "O 93 (InGa2) 2.62 -0.24 0.31", "O 161 (Ga2Zn) 2.68 0.29 -0.31", "O 136 (InGa2Zn) 2.73 0.08 0.18", "O 119 (InGaZn) 2.80 -0.25 0.00", "O 101 (InGaZn) 2.87 -0.39 -0.11", "O 72 (GaZn3) 2.94 0.41 0.23", "O 128 (In2Zn) 2.96 -0.58 0.06", "O 95 (InGa3) 3.16 0.41 0.07", "O 108 (In2Ga) 3.28 0.24 0.12", "Ga 38 (4 O) 3.40 0.11 0.02", "Ga 31 (4 O) 3.42 0.02 0.11", "Zn 67 (4 O) 3.48 0.36 -0.01", "In 10 (6 O) 3.52 0.09 0.11", "Ga 28 (4 O) 3.60 -0.04 -0.07", "O 73 (InZn2) 3.72 -0.68 -0.02", "Zn 61 (4 O) 3.85 -0.17 -0.28", "Zn 57 (4 O) 3.95 -0.31 -0.33", "O 141 (InGaZn) 3.99 -0.56 0.02"]}, "initial-state_shifts_in_r²SCAN_of_the_cell's_95_O": {"mean_change_from_the_perfect_film_of_the_15_within_4_Å_eV": 0.0, "greatest_eV": {"here": 0.68, "at_the_same_sites_in_the_perfect_film": 0.68}, "number_over_+0.8_eV": {"here": 0, "at_the_same_sites_in_the_perfect_film": 0}}, "mean_seconds_for_one_hole_on_16_vCPUs,_with_the_last_two_starting_from_r²SCAN's_orbitals": {"the start in PBEsol": 256, "r²SCAN": 440, "LAK": 462, "HSE06": 2546}, "run_times": ["r²SCAN ground state, with core levels and field gradients, in VASP, 2 runs (168 to 169 atoms): 488 to 502 s each on 16 vCPUs (AMD EPYC, Intel Xeon).", "single points with a core hole in r²SCAN, then LAK, then HSE06, in VASP, 3 runs (169 atoms): 2,985 to 4,255 s each on 16 vCPUs (AMD EPYC).", "LAK ground state, with core levels and field gradients, in VASP (169 atoms): 694 s on 16 vCPUs (Intel Xeon).", "HSE06 ground state, with core levels and field gradients, in VASP (169 atoms): 5,454 s on 16 vCPUs (AMD EPYC)."]}